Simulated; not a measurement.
{"reaction": "SnH3Ph → SnH3 + Ph", "what": "Loss of Ph from trihydrido(phenyl)tin as a radical, in the gas", "ligands": {"Ph": "phenyl"}, "about": "Each species is calculated as one uncharged molecule in vacuum, in its lowest form found, whatever its form in a real solid, liquid or vapour. Molecules are chosen to fill series, and some have never been made.", "series": ["Loss of Ph from MH3Ph as a radical, in the gas", "Loss of X from SnH3X as a radical, in the gas", "Loss of Ph from SnPhZ3 as a radical, in the gas"], "method": {"program": "The DFT code, in Gaussian basis sets, with all electrons and scalar relativity (X2C).", "structures": "Shapes, conformers and spins were searched with the learned potential OrbMol-v2. The lowest few of each spin were then relaxed in PBE0-D3(BJ), which also gave the harmonic vibrations. That used x2c-TZVPPall on C and H, and the energies' basis on other atoms.", "energies": "Single points on those structures, each with a search for lower electronic states, in x2c-TZVPPall (quadruple zeta from K on) with added diffuse functions, and with no counterpoise correction. Open shells are unrestricted, and so is a singlet where that lowers it. Each species has the spin that is lowest in ωB97M-V, which is the main method. ωB97M(2) is a double hybrid.", "CCSD(T)": "On restricted Hartree–Fock orbitals, in x2c-TZVPPall, plus MP2's change on going to x2c-QZVPPall with added diffuse functions. Hf to Hg instead have cc-pwCVTZ-PP and cc-pwCVQZ-PP, with core potentials. The valence is correlated, with any shells just under it, and the rest is frozen. It isn't extrapolated to a complete basis.", "thermal_terms": "An ideal gas at 1 bar, of rigid rotors with PBE0-D3(BJ)'s unscaled harmonic vibrations. The entropy of modes under about 100 cm⁻¹ is damped by Grimme's formula. Only one conformer counts, so entropies and free energies of floppy molecules are rough. All the methods share these terms, and the spin–orbit shift.", "charges_and_bond_orders": "Intrinsic charges and spin populations come from the DFT code's own form of intrinsic atomic orbitals, and bond orders are Wiberg–Mayer indices in similar orbitals.", "spin_orbit_coupling": "Its shift is that of self-consistent two-component PBE0, in a triple-zeta basis with spin–orbit core potentials on heavy atoms. A light degenerate radical has its first-order lowering instead, and a free F, Cl or Br atom has its hydride's shift plus that lowering (an atom's from the DFT code's built-in PBE atom)."}, "check_against_measurements": "This reaction counts as unchecked, as the check had too few cases like it. On 36 measured main-group bond enthalpies (nearly all to H, halogens or alkyls, and none of them to Ga or In), ωB97M-V is off by a mean of 10 kJ/mol (3.1%), and passes the marks that were set beforehand.", "check_of_the_search": "Of 139 random reactions that were searched again, with 2.5 times the effort and other random starts, 0 of 263 species and 2 of 32 saddles came out over 4 kJ/mol lower. The largest fall in a barrier was 41 kJ/mol (13%). The reaction enthalpies moved by a mean of 0.1 kJ/mol (0.04%). That leaves out 1 whose repeat hadn't ended.", "products_less_reactants": {"enthalpy_at_298_K_kJ_per_mol": {"ωB97M-V": 323.5, "PBE0-D3(BJ)": 312.3, "r²SCAN-D4": 292.9, "ωB97M(2)": 331.0, "CCSD(T)": 326.3}, "agreement": "The 5 values agree on its sign. They span 38 kJ/mol, or 12% of ωB97M-V's.", "its_parts_kJ_per_mol": {"ωB97M-V electronic energy": 335.2, "spin–orbit shift": -0.3, "PBE0-D3(BJ) zero-point energy": -13.3, "heating to 298 K": 1.9}, "PBE0-D3(BJ)_entropy_at_298_K_J_per_mol_K": 160, "ωB97M-V_Gibbs_energy_at_1_bar_kJ_per_mol": {"298 K": 276, "500 K": 242, "700 K": 209}, "D3(BJ)_dispersion's_part_of_PBE0's_value_kJ_per_mol": 10.5}, "the_broken_bond_in_PBE0-D3(BJ)": {"ligand": "Ph", "distances_Å": {"Sn–C": 2.133}, "bond_order": 0.89, "relaxed_force_constant_N_per_m": 228, "ligand's_intrinsic_charge_e": -0.26, "ligand's_Bader_charge_e": -0.39, "electronic_energy_to_part_the_unrelaxed_fragments_kJ_per_mol": 335, "their_relaxation_afterwards_kJ_per_mol": {"the rest": 0, "the ligand": -11}}, "ceilings_on_the_rate": {"method": "A rough ceiling, as no path was searched: the equilibrium constant, times the rate at which the two products would rejoin if every collision of hard spheres 5 Å across did so, and at most kT/h. A barrier to rejoining, a change of spin or the need to line up makes the real rate lower, perhaps by powers of ten. It's the forward rate alone, in the high-pressure limit, so a small molecule at a reactor's pressure can be far slower, and a surface far faster. The rates aren't checked against measurements, and an error of 10 kJ/mol changes one 8-fold at 300 °C. The methods share their entropies, whose error can be tenfold too, and isn't in the spread.", "200 °C": {"log10_of_the_rate_per_s": {"ωB97M-V": -17.5, "PBE0-D3(BJ)": -16.3, "r²SCAN-D4": -14.1, "ωB97M(2)": -18.3, "CCSD(T)": -17.8}, "spread_across_methods_in_powers_of_ten": 4.2, "in_ωB97M-V": {"set_by": "the products' parting", "ΔH_kJ_per_mol": 322, "log10_of_the_prefactor_of_exp(−ΔH/RT)_per_s": 18.1}}, "300 °C": {"log10_of_the_rate_per_s": {"ωB97M-V": -11.3, "PBE0-D3(BJ)": -10.3, "r²SCAN-D4": -8.5, "ωB97M(2)": -12.0, "CCSD(T)": -11.5}, "spread_across_methods_in_powers_of_ten": 3.5, "in_ωB97M-V": {"set_by": "the products' parting", "ΔH_kJ_per_mol": 321, "log10_of_the_prefactor_of_exp(−ΔH/RT)_per_s": 18.0}}, "400 °C": {"log10_of_the_rate_per_s": {"ωB97M-V": -6.9, "PBE0-D3(BJ)": -6.1, "r²SCAN-D4": -4.6, "ωB97M(2)": -7.5, "CCSD(T)": -7.1}, "spread_across_methods_in_powers_of_ten": 3.0, "in_ωB97M-V": {"set_by": "the products' parting", "ΔH_kJ_per_mol": 320, "log10_of_the_prefactor_of_exp(−ΔH/RT)_per_s": 17.9}}}, "species": [{"species": "SnH3Ph", "name": "trihydrido(phenyl)tin", "formula": "C6H8Sn", "spin": "singlet", "starts_relaxed": {"by the learned potential": 16, "by DFT, until clearly higher": 1}, "in_PBE0-D3(BJ)": {"bonds_to_the_centre": [{"ligand": "H", "count": 3, "distances_Å": {"Sn–H": 1.71}, "bond_order": 0.94, "relaxed_force_constant_N_per_m": 217, "ligand's_intrinsic_charge_e": -0.14}, {"ligand": "Ph", "count": 1, "distances_Å": {"Sn–C": 2.133}, "bond_order": 0.89, "relaxed_force_constant_N_per_m": 228, "ligand's_intrinsic_charge_e": -0.26}], "angles_degrees": {"C–Sn–H": [108, 110, 111], "H–Sn–H": [108, 110]}, "centre's_charge_e": {"intrinsic": 0.69, "Bader": 1.45}, "dipole_moment_D": 0.8, "highest_filled_level_eV": -7.38, "orbital_gap_eV": 6.77, "zero_point_energy_kJ_per_mol": 290.0, "entropy_at_298_K_J_per_mol_K": 368, "strongest_harmonic_infrared_bands_[cm⁻¹,km/mol]": [[510, 55], [685, 254], [718, 82], [1934, 306], [1940, 156]], "atoms_Å": "Sn 0.000 0.000 0.000; H -0.462 0.444 -1.586; H -0.471 1.225 1.095; H 1.697 -0.201 0.034; C -0.635 -3.027 -0.018; C -1.269 -4.201 0.362; C -2.242 -4.176 1.350; C -2.577 -2.975 1.956; C -1.940 -1.803 1.574; C -0.963 -1.813 0.581; H 0.125 -3.070 -0.792; H -1.002 -5.137 -0.114; H -2.737 -5.092 1.649; H -3.335 -2.950 2.730; H -2.213 -0.872 2.061"}}, {"species": "SnH3", "name": "tin trihydride", "formula": "H3Sn", "spin": "doublet", "⟨S²⟩_in_ωB97M-V": 0.751, "starts_relaxed": {"by the learned potential": 16, "by DFT, until clearly higher": 3}, "in_PBE0-D3(BJ)": {"bonds_to_the_centre": [{"ligand": "H", "count": 3, "distances_Å": {"Sn–H": 1.716}, "bond_order": 0.96, "relaxed_force_constant_N_per_m": 209, "ligand's_intrinsic_charge_e": -0.13}], "angles_degrees": {"H–Sn–H": [110]}, "centre's_charge_e": {"intrinsic": 0.38, "Bader": 1.01}, "centre's_intrinsic_spin_population": 0.93, "dipole_moment_D": 0.27, "highest_filled_level_eV": -6.13, "orbital_gap_eV": 3.09, "zero_point_energy_kJ_per_mol": 46.1, "entropy_at_298_K_J_per_mol_K": 240, "strongest_harmonic_infrared_bands_[cm⁻¹,km/mol]": [[632, 93], [697, 132], [1870, 29], [1907, 440]], "atoms_Å": "Sn 0.000 0.000 0.000; H 1.246 -0.914 -0.747; H 0.474 1.646 0.113; H -0.314 -0.622 1.568"}}, {"species": "Ph", "name": "phenyl radical", "formula": "C6H5", "smiles": "[c]1ccccc1", "spin": "doublet", "⟨S²⟩_in_ωB97M-V": 0.759}], "run_times": ["search over shapes, conformers and spins, with the learned potential OrbMol-v2, 3 runs (4 to 15 atoms): 17 to 44 s each on 4 vCPUs (AMD EPYC).", "PBE0-D3(BJ) relaxations and vibrations, in the DFT code (15 atoms): 132 s on 8 vCPUs (AMD EPYC).", "single points in four functionals, with PBE0's charges and bond orders, in the DFT code (15 atoms): 81 s on 8 vCPUs (AMD EPYC).", "PBE0-D3(BJ) relaxations and vibrations, in the DFT code, 2 runs (4 to 11 atoms): 28 to 40 s each on 4 vCPUs (AMD EPYC).", "single points in four functionals, with PBE0's charges and bond orders, in the DFT code, 2 runs (4 to 11 atoms): 15 to 41 s each on 4 vCPUs (AMD EPYC).", "PBE0 single points without and with spin–orbit coupling, in the DFT code, 3 runs (4 to 15 atoms): 5 to 17 s each on 4 vCPUs (AMD EPYC).", "CCSD(T) in a triple-zeta basis, and MP2 in a quadruple-zeta one, in the DFT code, 2 runs (11 to 15 atoms): 76 to 144 s each on 16 vCPUs (AMD EPYC).", "CCSD(T) in a triple-zeta basis, and MP2 in a quadruple-zeta one, in the DFT code (4 atoms): 10 s on 4 vCPUs (AMD EPYC).", "PBE0-D3(BJ) single points of the two unrelaxed fragments, in the DFT code (4 atoms): 6 s on 4 vCPUs (AMD EPYC)."]}